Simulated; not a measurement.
{"formula": "Bi6O8S", "space_group": "R-3", "property": "vacancy", "of": {"defect": "S vacancy", "charge": 0}, "method": {"name": "r²SCAN supercell, relaxed in a fixed cell", "program": "dft", "known_error": "In 25 pure metals the vacancy's energy was 0.3 eV from the measured one on average and up to 1.1 eV off, and five vacancies other than O's in compounds with a gap were 0.2 to 1.1 eV too low; no alloy or metallic compound was checked, and of magnetic compounds only two oxides, whose O vacancies were 0.3 and 0.9 eV too high."}, "notes": ["It is in a supercell of 60 atoms that repeats every 10.5 Å.", "In the compound the chemical potential of S is at most its element's, and wherever it is lower, the vacancy costs less by as much.", "Only the neutral defect was calculated, though in a crystal with a gap a charged one may cost less.", "The values leave out spin–orbit coupling.", "The remaining notes are on the crystal's structure and ground state.", "With spin–orbit coupling a gap in r²SCAN is usually too narrow, so it needn't be nearer the real one than the gap without."], "caution": "Some of these results are doubtful; see the notes after them.", "structure": {"cell": {"a": 6.885, "c": 20.487}, "sites": [["Bi", "18f", 0.0004, 0.3203, 0.428], ["O", "6c", 0, 0, 0.404], ["O", "18f", 0.0529, 0.6417, 0.8002], ["S", "3a", 0, 0, 0]], "relaxed_in": "r²SCAN", "starting_structure": "a calculated one from the Alexandria database"}, "values": {"formation_energy_with_its_atom_put_in_its_element_eV": 3.1, "the_same_with_no_atom_moved_eV": 3.16, "element_as": "orthorhombic S₈ (space group Fddd)", "change_of_net_moment_muB": 0.0}, "ground_state": {"method": "r²SCAN", "program": "dft", "energy_above_hull_meV_per_atom": 26, "magnetic_order": "none"}, "notes_on_the_results": {"notes": ["Relaxing moves the nearest atoms: 6 Bi by 0.04 Å inwards; 6 O by 0.05 Å inwards.", "The crystal's gap in r²SCAN is 2.39 eV, and the vacancy leaves 2.0 electrons in it, about 1.8 eV above the valence band.", "A learned potential (PET-OMat) finds the crystal itself ready to distort, which may be its own error, so DFT started from the undistorted crystal. Other minima weren't looked for, and one may be lower.", "The remaining notes are on the crystal's structure and ground state.", "The crystal's relaxation moved far from the starting structure.", "Without spin–orbit coupling, a wide gap in r²SCAN of an oxide of Bi is typically within about 10% of the measured edge of absorption."]}, "run_times": {"this_property": ["The learned potential PET-OMat, relaxations of a supercell with a vacancy (59 atoms, 1 defect position): 75 s on 16 vCPUs (AMD EPYC).", "r²SCAN relaxation in a fixed cell, 2 runs (9 k-points, 6 steps): 17 s (60 atoms) and 21 s (59 atoms) on 16 vCPUs (AMD EPYC).", "r²SCAN single point, 4 runs (59 atoms): from 10 s (9 k-points) to 20 s (9 k-points, spin-polarised) on 16 vCPUs (AMD EPYC), summing to 61 s.", "r²SCAN single point, 2 runs (15 atoms): 12 s (36 k-points) and 19 s (108 k-points) on 4 vCPUs (AMD EPYC).", "Together these used 48 vCPU-minutes.", "Its runs, timed or not, include those on the perfect crystal, but not any shared ones behind its element's energy."]}}